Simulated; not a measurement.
{"formula": "P2Se5", "space_group": "P2_1/c", "property": "relaxed structure and ground state", "method": {"name": "MS2", "program": "VASP 6.6.1", "in_general": "The crystal is relaxed with density functional theory in VASP, a plane-wave PAW code, using MS2, a meta-GGA functional, with spin. DFT starts from a learned potential's guess (PET-MAD or PET-OMat) where that lies near the starting structure, and from the starting structure too where the guess goes far. A few collinear magnetic orders are tried wherever a moment survives, and the relaxation keeps the starting symmetry unless such an order lowers it. All this is at 0 K, for perfectly ordered crystals, without zero-point energy, spin–orbit coupling, a Hubbard U or long-range dispersion forces. VASP gives the energies, forces and stresses, and our own optimiser moves the atoms and the cell, with the stress corrected for the finite cutoff. In our tests, runs on one structure settled in states up to 0.17 eV per atom apart, and volumes were up to 8% too small."}, "values": {"volume_Å3_per_atom": 29.35, "density_g_per_cm3": 3.69, "formation_energy_eV_per_atom": -0.025, "band_gap_eV": 1.77, "least_direct_gap_eV": 1.77, "magnetic_order": "none"}, "structure": {"cell": {"a": 7.037, "b": 21.442, "c": 5.962, "beta": 113.99}, "sites": [["P", "4e", 0.2138, 0.0487, 0.2947], ["P", "4e", 0.2202, 0.1651, 0.6781], ["Se", "4e", 0.0609, 0.6878, 0.1665], ["Se", "4e", 0.0701, 0.6035, 0.4362], ["Se", "4e", 0.2202, 0.0599, 0.6735], ["Se", "4e", 0.5024, 0.6869, 0.9044], ["Se", "4e", 0.5029, 0.6028, 0.1715]], "relaxed_in": "MS2", "starting_structure": "a measured one from the Crystallography Open Database", "before_relaxation": {"space_group": "P2_1/c", "cell": {"a": 6.944, "b": 20.42, "c": 5.836, "beta": 114.15}, "sites": [["P", "4e", 0.2165, 0.0462, 0.2966], ["P", "4e", 0.2263, 0.1668, 0.6957], ["Se", "4e", 0.0584, 0.6918, 0.1571], ["Se", "4e", 0.0705, 0.6048, 0.4359], ["Se", "4e", 0.2267, 0.0569, 0.6822], ["Se", "4e", 0.495, 0.6908, 0.8925], ["Se", "4e", 0.4959, 0.6034, 0.1653]]}}, "measured": ["Measured at 295 K: a = 6.944 Å, b = 20.420 Å, c = 5.836 Å and β = 114.15° (Blachnik et al., Acta Crystallographica C, 1994; COD 2009739). The relaxed volume is 8.8% larger. In the measured cell, the relaxed fractional coordinates put every atom within 0.11 Å of its measured place."], "notes_on_the_results": {"notes": ["Relaxed P₂Se₅: space group P2_1/c, 28 atoms in the primitive cell, 29.35 Å³ per atom, 3.69 g/cm³", "Neighbours: P1 and P2 have 3 Se at 2.24 to 2.26 Å. Se1, Se2, Se4 and Se5 have 1 P at 2.24 to 2.25 Å and 1 Se at 2.40 Å (P–Se–Se 102 to 103°). Se3 has 2 P at 2.25 and 2.26 Å (97° apart).", "The strongest bonds, judged by their lengths, form separate P₂Se₅ groups, and the shortest contact between those is Se–Se at 3.59 Å.", "Formation energy: −0.025 eV per atom, from black P (space group Cmce; measured enthalpies usually start from red P or else from white P, which lies higher) and trigonal Se (space group P3_121).", "Magnetism: no moments survive from a start with parallel spins.", "Band gap (MS2): 1.77 eV, direct, at a point near k = (0.07, 0.08, −0.45). Here k is in the reciprocal axes of the conventional cell."]}, "run_times": {"this_calculation": ["VASP, MS2 single point (28 atoms, 9 k-points, spin-polarised, light settings): 13 min on 4 vCPUs (AMD EPYC).", "The learned potential PET-OMat, finite-difference Hessian to precondition DFT's relaxation, 2 runs (28 atoms): 10 to 13 s each on 4 vCPUs (AMD EPYC).", "VASP, MS2 relaxation, 2 runs (28 atoms): 11 min (30 k-points, 3 steps) and 11 min (9 k-points, 8 steps) on 16 vCPUs (AMD EPYC).", "VASP, MS2 single point with band energies (28 atoms, 16 k-points, bands at 163 k-points): 43 min on 16 vCPUs (AMD EPYC).", "Together these used 18 vCPU-hours."]}}